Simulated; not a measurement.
{"formula": "PbTcO3", "space_group": "Fd-3m", "property": "shifts of the vibrations at Γ with pressure", "method": {"name": "harmonic modes at Γ, from force constants by displacements in r²SCAN, in cells with 2% less and more volume, with the shape and atoms relaxed, in the same magnetic order", "program": "The DFT code, with our own scripts for the modes and their slopes", "known_error": "In our only test on a metal, Sb, the slope was nearly twice the measured one, while in 14 insulators without moments, half of 62 measured slopes, all under 10 cm⁻¹ per GPa, were met within 0.4."}, "notes": ["A Grüneisen parameter is −d ln ν/d ln V, and a slope is that times the frequency over the bulk modulus, both at zero pressure and 0 K.", "Under 50 cm⁻¹ neither a Grüneisen parameter nor a slope counts as a value, since a small error in the forces can change them much.", "In our tests, two codes' Grüneisen parameters differed by up to 0.15 for lines above 170 cm⁻¹, and mostly by up to 0.4 for those from 90 to 150, and none under 90 was compared. For a line near 90 cm⁻¹ that pressure softens fast, they were −5.9 and −4.4.", "In our tests on 20 non-magnetic metals in r²SCAN, 1.5 times the k-points along each axis changed the highest line's Grüneisen parameter by 3% or less in 18, and by 10 and 14% in the other two.", "The k-points can move a metal's low modes far: in our tests a denser mesh raised one by half in one metal, and made a large imaginary one real in another.", "The vibrations are calculated without spin–orbit coupling, which can shift them with such heavy atoms.", "The remaining notes are on the crystal's structure and ground state.", "A real form can lie above another if it is made at high pressure or temperature. DFT can also misrank two forms, as r²SCAN puts rutile above anatase, and hcp Co above bcc.", "Without a U, r²SCAN can turn an insulating oxide or halide with moments into a metal.", "r²SCAN can give a metal moments that are too large, or that the real one lacks, and can choose the wrong order."], "caution": "Some of these results are doubtful; see the notes after them.", "structure": {"origin_choice": 2, "cell": {"a": 10.37}, "sites": [["Pb", "16c", 0, 0, 0], ["Tc", "16d", 0.5, 0.5, 0.5], ["O", "48f", 0.4291, 0.125, 0.125]], "relaxed_in": "r²SCAN", "starting_structure": "a calculated one from the Materials Project"}, "values": {"highest_mode_slope_cm-1_per_GPa": 7.1, "highest_mode_gruneisen_parameter": 1.73, "least_gruneisen_parameter_of_modes_from_50_cm-1": 0.21, "modes": [{"frequency_cm-1": 42, "symmetry": "T2u", "allowed_in": "neither Raman nor infrared", "gruneisen_parameter": null, "slope_cm-1_per_GPa": null, "kinetic_energy_and_motion": "Pb 100%"}, {"frequency_cm-1": 47, "symmetry": "T1u", "allowed_in": "infrared", "gruneisen_parameter": null, "slope_cm-1_per_GPa": null, "kinetic_energy_and_motion": "Pb 69%, Tc 21%"}, {"frequency_cm-1": 56, "symmetry": "Eu", "allowed_in": "neither Raman nor infrared", "gruneisen_parameter": 4.0, "slope_cm-1_per_GPa": 1.4, "kinetic_energy_and_motion": "Pb 93%"}, {"frequency_cm-1": 75, "symmetry": "T1u", "allowed_in": "infrared", "gruneisen_parameter": 6.3, "slope_cm-1_per_GPa": 3.0, "kinetic_energy_and_motion": "Pb 70%, Tc 21%"}, {"frequency_cm-1": 87, "symmetry": "A2u", "allowed_in": "neither Raman nor infrared", "gruneisen_parameter": 2.5, "slope_cm-1_per_GPa": 1.3, "kinetic_energy_and_motion": "Pb 100%"}, {"frequency_cm-1": 171, "symmetry": "T2u", "allowed_in": "neither Raman nor infrared", "gruneisen_parameter": 1.35, "slope_cm-1_per_GPa": 1.4, "kinetic_energy_and_motion": "Tc 81%, O 19%"}, {"frequency_cm-1": 208, "symmetry": "Eu", "allowed_in": "neither Raman nor infrared", "gruneisen_parameter": 0.85, "slope_cm-1_per_GPa": 1.1, "kinetic_energy_and_motion": "O 48%, Tc 46%"}, {"frequency_cm-1": 237, "symmetry": "T1g", "allowed_in": "neither Raman nor infrared", "gruneisen_parameter": 0.95, "slope_cm-1_per_GPa": 1.4, "kinetic_energy_and_motion": "O 100%"}, {"frequency_cm-1": 239, "symmetry": "T1u", "allowed_in": "infrared", "gruneisen_parameter": 0.91, "slope_cm-1_per_GPa": 1.3, "kinetic_energy_and_motion": "Tc 62%, O 37%"}, {"frequency_cm-1": 280, "symmetry": "T2u", "allowed_in": "neither Raman nor infrared", "gruneisen_parameter": 1.12, "slope_cm-1_per_GPa": 1.9, "kinetic_energy_and_motion": "O 84%, Tc 16%"}, {"frequency_cm-1": 282, "symmetry": "T2g", "allowed_in": "Raman", "gruneisen_parameter": 1.32, "slope_cm-1_per_GPa": 2.3, "kinetic_energy_and_motion": "O 100%"}, {"frequency_cm-1": 311, "symmetry": "A2u", "allowed_in": "neither Raman nor infrared", "gruneisen_parameter": 1.71, "slope_cm-1_per_GPa": 3.3, "kinetic_energy_and_motion": "Tc 91%"}, {"frequency_cm-1": 323, "symmetry": "Eg", "allowed_in": "Raman", "gruneisen_parameter": 1.73, "slope_cm-1_per_GPa": 3.4, "kinetic_energy_and_motion": "O 100%"}, {"frequency_cm-1": 336, "symmetry": "T1u", "allowed_in": "infrared", "gruneisen_parameter": 0.34, "slope_cm-1_per_GPa": 0.7, "kinetic_energy_and_motion": "O 77%, Tc 22%"}, {"frequency_cm-1": 401, "symmetry": "T1u", "allowed_in": "infrared", "gruneisen_parameter": 1.89, "slope_cm-1_per_GPa": 4.7, "kinetic_energy_and_motion": "O 62%, Tc 38%; stretches Tc–O"}, {"frequency_cm-1": 404, "symmetry": "T2g", "allowed_in": "Raman", "gruneisen_parameter": 0.99, "slope_cm-1_per_GPa": 2.5, "kinetic_energy_and_motion": "O 100%"}, {"frequency_cm-1": 411, "symmetry": "A2u", "allowed_in": "neither Raman nor infrared", "gruneisen_parameter": 0.21, "slope_cm-1_per_GPa": 0.5, "kinetic_energy_and_motion": "O 91%"}, {"frequency_cm-1": 437, "symmetry": "Eu", "allowed_in": "neither Raman nor infrared", "gruneisen_parameter": 1.26, "slope_cm-1_per_GPa": 3.4, "kinetic_energy_and_motion": "O 51%, Tc 48%; stretches Tc–O"}, {"frequency_cm-1": 444, "symmetry": "A1g", "allowed_in": "Raman", "gruneisen_parameter": 0.93, "slope_cm-1_per_GPa": 2.5, "kinetic_energy_and_motion": "O 100%"}, {"frequency_cm-1": 496, "symmetry": "T1u", "allowed_in": "infrared", "gruneisen_parameter": 2.22, "slope_cm-1_per_GPa": 6.8, "kinetic_energy_and_motion": "O 91%; stretches Tc–O"}, {"frequency_cm-1": 554, "symmetry": "T2u", "allowed_in": "neither Raman nor infrared", "gruneisen_parameter": 2.33, "slope_cm-1_per_GPa": 8.0, "kinetic_energy_and_motion": "O 98%; stretches Tc–O"}, {"frequency_cm-1": 610, "symmetry": "T1g", "allowed_in": "neither Raman nor infrared", "gruneisen_parameter": 1.91, "slope_cm-1_per_GPa": 7.2, "kinetic_energy_and_motion": "O 100%; stretches Tc–O"}, {"frequency_cm-1": 669, "symmetry": "T2g", "allowed_in": "Raman", "gruneisen_parameter": 1.73, "slope_cm-1_per_GPa": 7.1, "kinetic_energy_and_motion": "O 100%; stretches Tc–O"}], "bulk_modulus_GPa": 162}, "ground_state": {"method": "r²SCAN", "program": "dft", "energy_above_hull_meV_per_atom": 35, "magnetic_order": "ferromagnetic"}, "notes_on_the_results": {"notes": ["If it's really a metal, free electrons largely hide the infrared lines.", "A separate calculation of its harmonic spectrum, by frozen waves, found no imaginary mode at its own wavevectors.", "The remaining notes are on the crystal's structure and ground state.", "Another structure of this formula, one from our own calculations in space group Imma, lies 23 meV per atom below the crystal."]}, "run_times": {"this_property": ["r²SCAN relaxation in a fixed cell, 3 runs (20 atoms, 7×7×7 k-mesh, spin-polarised, 3 steps): 15 to 23 s each on 16 vCPUs (AMD EPYC), summing to 54 s.", "r²SCAN finite-difference Γ-point phonons with their ground state, 3 runs (20 atoms, 7×7×7 k-mesh, spin-polarised): 6.0 to 6.6 min each on 16 vCPUs (Intel Xeon), summing to 19 min.", "Together these used 5.3 vCPU-hours."]}}